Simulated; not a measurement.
{"formula": "Bi2ZnB2O7", "space_group": "Pba2", "property": "the gap, split-off energies, and Rashba and valley splittings of an insulator", "method": {"name": "a study of the band edges with spin–orbit coupling, starting from the crystal as relaxed in r²SCAN", "program": "dft", "settings": {"functional": "r2SCAN"}, "run_in": "r²SCAN with spin–orbit coupling", "as_run": ["The DFT code calculated the crystal again in r²SCAN with spin–orbit coupling, self-consistently and with no atom moved."], "in_general": "The DFT code finds the band edges self-consistently with spin–orbit coupling, on the ground state's structure. A Rashba or other linear coefficient is half the slope at which the spins' branches part, from where time reversal joins them. In r²SCAN, split-off energies lie typically 5% under the measurements in Carrier and Wei (arXiv:cond-mat/0403409). One giant Rashba splitting matches Sakano's photoemission (arXiv:1205.3005). The gaps are too narrow. The DFT code gives the levels and spins. Our own scripts take their differences and slopes, and take the crystal field out of a split-off energy by Hopfield's model."}, "notes": ["The DFT code calculated the crystal again in r²SCAN with spin–orbit coupling, self-consistently and with no atom moved."], "values": {"band_gap_with_spin–orbit_coupling_in_r²SCAN_in_eV": 2.67, "split-off_energy_of_the_valence_edge_in_r²SCAN_in_eV": null, "spin_splitting_at_the_valence_edge_in_r²SCAN_in_meV": 11, "linear_coefficient_of_the_valence_edge's_spin_splitting_in_r²SCAN_in_eV_Å": 0.08, "share_of_Rashba's_pattern_in_the_valence_edge's_spins_in_r²SCAN_in_%": 87, "share_of_the_valence_edge's_spins_on_one_axis_in_r²SCAN_in_%": 83, "overall_share_of_the_valence_edge's_spins_on_one_axis_in_r²SCAN_in_%": 83, "split-off_energy_of_the_conduction_edge_in_r²SCAN_in_eV": null, "spin_splitting_at_the_conduction_edge_in_r²SCAN_in_meV": 31, "linear_coefficient_of_the_conduction_edge's_spin_splitting_in_r²SCAN_in_eV_Å": 0.47, "share_of_Rashba's_pattern_in_the_conduction_edge's_spins_in_r²SCAN_in_%": 83, "share_of_the_conduction_edge's_spins_on_one_axis_in_r²SCAN_in_%": 88, "overall_share_of_the_conduction_edge's_spins_on_one_axis_in_r²SCAN_in_%": 88, "valley_splitting_of_the_valence_edge_in_r²SCAN_in_meV": 0}, "structure": {"cell": {"a": 10.831, "b": 11.009, "c": 4.903}, "sites": [["Bi", "4c", 0.0155, 0.1873, 0.0023], ["Bi", "4c", 0.1801, 0.5326, 0], ["Zn", "4c", 0.2411, 0.2597, 0.5111], ["B", "4c", 0.015, 0.6271, 0.4575], ["B", "4c", 0.1159, 0.9802, 0.4974], ["O", "2a", 0, 0, 0.622], ["O", "2b", 0, 0.5, 0.3675], ["O", "4c", 0.0212, 0.6411, 0.7533], ["O", "4c", 0.0861, 0.2981, 0.3336], ["O", "4c", 0.1306, 0.672, 0.3158], ["O", "4c", 0.1346, 0.0234, 0.2424], ["O", "4c", 0.198, 0.9158, 0.6453], ["O", "4c", 0.2, 0.175, 0.8443]], "relaxed_in": "r²SCAN", "starting_structure": "a measured one from the Crystallography Open Database"}, "notes_on_the_results": {"notes": ["Band gap with the coupling: 2.67 eV, indirect, from a point near k = (0.12, 0, 0) to a point near k = (0.06, 0, 0.5), against 2.96 eV without it. Here k is in the reciprocal axes of the conventional cell.", "Without the coupling, neither edge is a threefold level that lies clear of the other bands, so no split-off energy is given.", "Spins at the valence edge: the band's two branches lie 11 meV apart. The edge lies 0.073 Å⁻¹ from Γ, where time reversal makes them meet, and 3.2 meV higher than the band there. Near Γ they part by 2αk, with a linear coefficient α of 0.08 eV Å along [1 0 0] and next to nothing across it. The spins circle round the point at right angles to k, in Rashba's pattern. Their component along any one axis makes up at most 83% of their squared length, with each direction of k weighted by its splitting squared. By the same measure, Rashba's pattern makes up 87%.", "Spins at the conduction edge: the band's two branches lie 31 meV apart. The edge lies 0.033 Å⁻¹ from the zone-boundary point k = (0, 0, 0.5), where time reversal makes them meet, and 7.5 meV lower than the band there. Near that point they part by 2αk, with a linear coefficient α of 0.47 eV Å along [1 0 0], 0.17 along [0 1 0], and next to nothing at right angles to both. The spins mix Rashba's pattern with Dresselhaus's. Their component along any one axis makes up at most 88% of their squared length, with each direction of k weighted by its splitting squared. By the same measure, Rashba's pattern makes up 83%."]}, "run_times": {"this_calculation": ["r²SCAN+SOC single point with band energies (48 atoms, 16 k-points, with a search for the band edges over many further k-points): 53 min on 16 vCPUs (AMD EPYC)."]}}